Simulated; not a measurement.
{"property": "cleavage", "host": "Ni3Ga", "host_structure": "L1₂", "plane": "(1 1 1)", "series": ["The cleavage of L1₂ Ni3Ga", "The cleavage of L1₂ crystals on (1 1 1)"], "definition": "The work of separation is the energy to part the crystal at a cut, per unit area, and so is the sum of the two new faces' energies. The rigid one moves the two sides apart with no atom relaxed, and the traction is its slope with the opening. The cut is the one with the lowest relaxed work that was found in the plane's own cell, and the lowest work also counts any wider cell that was searched. Griffith's toughness is the stress intensity at which a sharp mode-I crack on this plane releases the lowest work, by anisotropic elasticity in plane strain. It is given as a range over the directions of the crack's front. It leaves out lattice trapping and plastic flow, so a ductile metal's real toughness is far higher. The z axis is the plane's normal, so a slab's upper face is (1 1 1).", "method": "r²SCAN in VASP 6.6.1 (a patched build), on 32 atoms that are 16.3 Å thick, in a cell of 5.00 × 5.00 Å at 60°, with about 12.5 Å of vacuum once they're apart. The learned potential PET-MAD ranked 4 cuts of the plane's own cell, and searched the lowest for other forms, in 38 relaxations from shakes and bursts of heat. It searched 1 doubled cell likewise, for reconstructions and stepped cuts, in 129 more. r²SCAN then relaxed the starts that are listed, and every value and structure here is DFT's. No atom was added or removed, and a reconstruction of a longer period would be missed. Proposed forms in which a layer peels off were left out, since in a metastable crystal they begin another phase. So were clean faces on which the search's heat or hard shakes had put an atom on another element's site, or sunk one metal below another, which takes diffusion. The slab's middle, with 8 of its atoms, was held as in the crystal. The rest was relaxed on 36 k-points, and the energy is on 100 k-points, with Methfessel–Paxton smearing of 0.2 eV and, where its faces differ, a dipole correction. A relaxation had that only if the slab has a gap and its two vacuum levels differ by over 1 eV. The closed cell has the same points in the plane, and its cut was opened by lengthening its third vector, with fewer points along that as it opens, which can move the curve's tail by up to 3% of the work. All values are from plane waves to 600 eV and the PAW datasets Ni_sv_GW and Ga_h. Stresses were corrected for the basis's Pulay stress. The clean cells were run without spin. PBEsol, RPBE and r²SCAN+rVV10 repeated the key energies, and the traction at r²SCAN's peak, as single points on its structures, strained to their own lattices, but for r²SCAN+rVV10, which is on r²SCAN's. The other functionals had the starting moments of r²SCAN's magnetic states, and tried no others. Bader's charges are from critic2. Neighbours are listed out to 3.05 Å, or to 1.22 times the nearest one's distance if that is more, and gaps are those on the k-mesh. There is no spin–orbit coupling, zero-point motion or temperature.", "known_errors": "The main method missed its check against published measurements, most of them taken from abstracts or at second hand: Griffith's toughness was off by 64% (1.3 MPa√m) at the median of 12 measured planes of metallic crystals, and too low in 9, as plastic flow adds to the real one, and the order was right in 60% of the pairs whose measurements differ by over 30%. The plane of lowest toughness was one that is seen to cleave most readily in 36 of 47 crystals. In a sample of planes, a finer k-mesh or a thicker slab moved the work by under 1%, but by 3% where a face reconstructs deeply. Single points in a second code, our DFT code, on the same structures gave most works within 2%, and all within about 4%. With dispersion a slab still attracts its images: twice the vacuum raised such functionals' works by up to 0.013 J/m², which is 3% of a layered crystal's. A harder search of the wider cells was then added wherever a wider form competes, except in metallic elements, but such a plane may have a still lower one. The traction is that of the cut of the lowest rigid work, and on the learned potential another cut's peak is over 10% lower in 4% of planes.", "doubts": ["Some of these results are doubtful; see the notes after them."], "rigid_work_of_separation_J_per_m2": {"r2SCAN": 3.73, "PBEsol": 3.91, "RPBE": 2.83, "r2SCAN+rVV10": 4.39}, "relaxed_work_of_separation_J_per_m2": {"r2SCAN": 3.67, "PBEsol": 3.85, "RPBE": 2.78, "r2SCAN+rVV10": 4.31}, "agreement_on_the_lowest_work": "The methods span 1.53 J/m², or 42% of their mean size.", "peak_traction_GPa": {"r2SCAN": 29.0, "PBEsol": 29.4, "RPBE": 23.0, "r2SCAN+rVV10": 30.7}, "agreement_on_the_traction": "The methods span 7.7 GPa, or 27% of their mean size.", "opening_at_the_peak_r2SCAN_ang": 0.45, "Griffith_toughness_r2SCAN_MPa_sqrt_m": [0.92, 0.96], "stiffness_along_the_normal_r2SCAN_GPa": 373, "cut": {"bonds_broken_in_the_cell": "6 Ni–Ga of 2.50 Å, 6 Ni–Ni of 2.50 Å", "outermost_atoms": "3 Ni + 1 Ga on both faces", "gap_between_its_atomic_planes_ang": 2.04, "bonds_broken_per_nm2": 55.5, "rigid_work_per_broken_bond_r2SCAN_eV": 0.42}, "perfect_crystal_r2SCAN": {"space_group": "Pm-3m (221)", "conventional_cell_to_which_the_indices_refer": {"a_ang": 3.533}, "atoms": [{"element": "Ni", "neighbours_ang": "8 Ni at 2.499, 4 Ga at 2.499", "bader_charge_e": -0.16}, {"element": "Ga", "neighbours_ang": "12 Ni at 2.499", "bader_charge_e": 0.47}]}, "rigid_opening_r2SCAN": {"columns": ["opening_ang", "energy_J_per_m2", "traction_GPa"], "rows": ["0 | 0.0 | 0.06", "0.15 | 0.148 | 17.9", "0.3 | 0.488 | 26.1", "0.45 | 0.901 | 29.0", "0.6 | 1.322 | 27.2", "0.8 | 1.828 | 23.6", "1.05 | 2.348 | 18.4", "1.4 | 2.874 | 12.2", "1.9 | 3.312 | 6.35", "2.6 | 3.586 | 2.73", "3.6 | 3.699 | 0.89", "apart | 3.735 | –"]}, "starts_on_the_coarser_mesh_r2SCAN": [{"start": "the rigid cut", "work_J_per_m2": 3.67, "ended": "as the one given"}, {"start": "a shake of the best", "work_J_per_m2": 3.66}], "relaxed_slab_r2SCAN": {"work_function_eV": 4.82, "outermost_atoms_of_either_face": [{"element": "Ga", "depth_ang": 0.0, "moved_outwards_ang": 0.06, "moved_sideways_ang": 0.0, "neighbours_ang": "6 Ni at 2.502, 3 Ni at 2.550", "bader_charge_e": 0.29}, {"element": "Ni", "depth_ang": 0.13, "moved_outwards_ang": -0.07, "moved_sideways_ang": 0.01, "neighbours_ang": "2 Ni at 2.448, 1 Ga at 2.475, 2 Ni at 2.488, 2 Ga at 2.502, 2 Ni at 2.509", "bader_charge_e": -0.14}, {"element": "Ni", "depth_ang": 2.11, "moved_outwards_ang": -0.01, "moved_sideways_ang": 0.01, "neighbours_ang": "2 Ni at 2.448, 4 Ni at 2.489, 3 Ga at 2.499, 2 Ni at 2.513, 1 Ga at 2.550", "bader_charge_e": -0.13}, {"element": "Ga", "depth_ang": 2.14, "moved_outwards_ang": -0.04, "moved_sideways_ang": 0.0, "neighbours_ang": "6 Ni at 2.475, 6 Ni at 2.499", "bader_charge_e": 0.5}], "structure": {"cell_ang": [[4.997, 0.0, 0.0], [2.499, 4.328, 0.0], [0.0, 0.0, 26.8]], "atoms_ang": ["Ni 1.244 -0.718 6.319", "Ni 0.000 1.437 6.319", "Ni -1.244 -0.718 6.319", "Ga 2.499 1.443 6.187", "Ni 3.741 0.725 8.296", "Ni 2.499 2.877 8.296", "Ni 1.257 0.725 8.296", "Ga 4.997 2.885 8.326", "Ni 6.251 2.161 10.334", "Ni 4.997 4.332 10.334", "Ni 3.744 2.161 10.334", "Ga 7.496 4.328 10.332", "Ni 8.745 3.606 12.370", "Ni 7.496 5.770 12.370", "Ni 6.246 3.606 12.370", "Ga 9.994 5.770 12.370", "Ni 11.243 5.049 14.410", "Ni 9.994 7.213 14.410", "Ni 8.745 5.049 14.410", "Ga 12.493 7.213 14.410", "Ni 13.738 6.494 16.447", "Ni 12.493 8.650 16.447", "Ni 11.248 6.494 16.447", "Ga 14.991 8.655 16.448", "Ni 16.248 7.930 18.485", "Ni 14.991 10.106 18.485", "Ni 13.735 7.930 18.485", "Ga 17.490 10.098 18.454", "Ni 18.744 9.374 20.461", "Ni 17.490 11.546 20.461", "Ni 16.235 9.374 20.461", "Ga 19.988 11.540 20.593"]}}, "notes_on_the_results": {"doubts": ["r²SCAN gives the unstrained Ni3Ga moments of up to 0.38 μB, which lower it by 22 meV an atom. It isn't a ferromagnet, so that was taken as the functional's error, and its own atoms were given no moments."]}, "run_times": ["r²SCAN relaxation of the crystal, in VASP (4 atoms): 667 s on 16 vCPUs (AMD EPYC).", "a search of cuts and their faces on the learned potential PET-MAD (32 atoms): 163 s on 16 vCPUs (AMD EPYC).", "r²SCAN relaxation of a slab, in VASP, 2 runs (32 atoms): 1,042 to 4,722 s each on 32 vCPUs (AMD EPYC, Intel Xeon).", "r²SCAN relaxation of a slab, from a shake, in VASP (32 atoms): 6,321 s on 32 vCPUs (AMD EPYC).", "r²SCAN single point of the closed cell, in VASP (32 atoms): 1,598 s on 32 vCPUs (AMD EPYC).", "r²SCAN single point of a slab, in VASP, 2 runs (32 atoms): 1,725 to 2,265 s each on 32 vCPUs (AMD EPYC, Intel Xeon).", "r²SCAN single point of a partly opened cut, in VASP, 10 runs (32 atoms): 1,547 to 20,882 s each on 32 vCPUs (AMD EPYC, Intel Xeon).", "PBEsol relaxation of the crystal, in VASP (4 atoms): 46 s on 16 vCPUs (AMD EPYC).", "PBEsol single point of the closed cell, in VASP (32 atoms): 1,219 s on 32 vCPUs (AMD EPYC).", "PBEsol single point of a slab, in VASP, 2 runs (32 atoms): 683 to 720 s each on 32 vCPUs (AMD EPYC, Intel Xeon).", "PBEsol single point of a partly opened cut, in VASP (32 atoms): 1,080 s on 32 vCPUs (Intel Xeon).", "RPBE relaxation of the crystal, in VASP (4 atoms): 77 s on 16 vCPUs (AMD EPYC).", "RPBE single point of the closed cell, in VASP (32 atoms): 844 s on 32 vCPUs (Intel Xeon).", "RPBE single point of a slab, in VASP, 2 runs (32 atoms): 820 to 1,433 s each on 32 vCPUs (AMD EPYC).", "RPBE single point of a partly opened cut, in VASP (32 atoms): 1,253 s on 32 vCPUs (AMD EPYC).", "r²SCAN+rVV10 single point of the closed cell, in VASP (32 atoms): 1,474 s on 32 vCPUs (AMD EPYC).", "r²SCAN+rVV10 single point of a slab, in VASP, 2 runs (32 atoms): 2,352 to 2,767 s each on 32 vCPUs (AMD EPYC).", "r²SCAN+rVV10 single point of a partly opened cut, in VASP (32 atoms): 3,013 s on 32 vCPUs (AMD EPYC).", "a search of faces in a wider cell on the learned potential PET-MAD (64 atoms): 618 s on 16 vCPUs (AMD EPYC).", "r²SCAN phonons and stiffness of the unstrained crystal, in VASP (32 atoms): 11,229 s on 32 vCPUs (AMD EPYC)."]}